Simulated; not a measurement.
{"formula": "CuNb3O8", "space_group": "P2_1/c", "property": "point defect", "of": {"defect": "Nb vacancy", "site": ["Nb", "4e", 0.2478, 0.7494, 0.4242]}, "method": {"name": "HSE06 supercell at one k-point, with the atoms held where r²SCAN left them after a search in PBEsol, and corrected for its size", "program": "VASP 6.6.1, with our DFT code for the band gap and the permittivities, and pydefect 0.10.1 for the correction"}, "notes": ["The remaining notes are on the crystal's structure and ground state.", "r²SCAN binds monovalent Cu in oxides too weakly against divalent Cu and the metal, by about 0.1 eV for each Cu atom in our test against measurement. So it makes Cu₂O unstable against CuO and Cu, though the real one is stable.", "r²SCAN puts Cu's and Ag's filled d levels too high, so such a compound's gap is typically 0.8 to 1.5 eV too narrow, and can close."], "caution": "Some of these results are doubtful; see the notes after them.", "structure": {"cell": {"a": 7.523, "b": 5.047, "c": 15.314, "beta": 107.35}, "sites": [["Cu", "4e", 0.2409, 0.244, 0.0801], ["Nb", "4e", 0.0164, 0.7448, 0.1645], ["Nb", "4e", 0.2478, 0.7494, 0.4242], ["Nb", "4e", 0.4911, 0.2378, 0.3324], ["O", "4e", 0.0032, 0.0692, 0.0987], ["O", "4e", 0.0849, 0.581, 0.7844], ["O", "4e", 0.1475, 0.0734, 0.4527], ["O", "4e", 0.2349, 0.6025, 0.1549], ["O", "4e", 0.2782, 0.0781, 0.8452], ["O", "4e", 0.3507, 0.6028, 0.5387], ["O", "4e", 0.416, 0.0724, 0.2182], ["O", "4e", 0.4585, 0.5737, 0.8995]], "relaxed_in": "r²SCAN", "starting_structure": "a calculated one from the Materials Project"}, "values": {}, "ground_state": {"method": "r²SCAN", "program": "our DFT code", "energy_above_hull_meV_per_atom": 18, "magnetic_order": "none"}, "notes_on_the_results": {"notes": ["Charges from +1 to −5 were calculated, in a supercell of 96 atoms whose images lie 9.1 Å apart. There, at one mean-value k-point, away from Γ, VASP relaxed 59 defect structures with PBEsol, and then, with r²SCAN, the best at each charge that the defect held. A relaxation stops, often at its first step in the second functional, once it is predicted to gain under 4 meV more in the first or 8 meV in the second, and that gain is counted. One that runs out of steps may have up to 50 meV left. The size correction (after Kumagai and Oba) uses a static permittivity of 28 to 54 by axis. Of three sites it is on the one that is lowest at a charge of −5, by 0.69 and 0.72 eV in PBEsol. Its other charges were started only there, and on another site its levels may differ.", "VASP then ran HSE06 on four of the defect's structures and on the perfect cell, with the atoms held. Those are the states that were stable in r²SCAN or might become so, and the hybrid hasn't tested any other charge. The valence-band top is the perfect cell's highest level, moved by r²SCAN's step from its k-point to the true top, and the gap of 1.8 eV is HSE06's by our DFT code.", "Its levels in HSE06 aren't settled, since not every run finished soundly.", "Counting from the valence-band top, the study from r²SCAN's energies, in the same gap, has (0/−1) not settled; (−1/−2) not settled; (−2/−3) not settled; (−3/−4) at 0.32 eV; (−4/−5) at 1.09 eV. Not all of that study's levels are settled.", "These further numbers aren't settled. By HSE06's own states, at −4 and −5, (−4/−5) lies 0.39 eV below the conduction-band bottom."], "on_the_method": {"known_error": "This sort of defect wasn't checked systematically, but donors' levels deeper than 0.1 eV were 0.3 eV from measured ones on average, and anion vacancies' 0.5 eV."}}, "run_times": {"this_property": ["Our DFT code, r²SCAN single point (48 atoms, 18 k-points): 26 s on 4 vCPUs (AMD EPYC).", "Our DFT code, HSE06 single point with band energies (48 atoms, 32 k-points, bands at 2 k-points): 9.2 min on 32 vCPUs (AMD EPYC).", "Our DFT code, r²SCAN single point with band energies (48 atoms, 36 k-points, bands at 4 k-points): 18 s on 16 vCPUs (AMD EPYC).", "Our DFT code, r²SCAN DFPT Γ-point phonons, permittivity and Born charges with their ground state (48 atoms, 48 k-points, further k-points of its own for the field's response): 11 min on 16 vCPUs (AMD EPYC).", "pydefect, finite-size charge corrections, 75 runs: 2 to 7 s each on 4 vCPUs, summing to 3.2 min.", "Its runs, timed or not, include those on the perfect crystal, and the semilocal search for the defect's structures."]}}